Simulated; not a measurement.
{"formula": "PbBi4Te7", "space_group": "P-3m1", "property": "refractive index and optical absorption", "method": {"name": "r²SCAN with spin–orbit coupling, by independent particles, without excitons, local fields or phonons", "program": "dft"}, "notes": ["Optical spectrum by independent particles, in the DFT code with r²SCAN and spin–orbit coupling, on the structure that r²SCAN+rVV10 relaxed, without excitons, local fields or phonons. Each transition is smeared by 0.1 eV, which limits how well an onset is placed.", "The remaining notes are on the crystal's structure and ground state.", "The ground state's two gaps alone don't show whether spin–orbit coupling has inverted the bands.", "Without spin–orbit coupling, the gap in r²SCAN+rVV10 of a compound of Pb, Bi or Po can be far wider than the real one, as it is in PbTe and Bi₂Te₃.", "With spin–orbit coupling a gap in r²SCAN+rVV10 is usually too narrow, unless the bands are inverted, so it needn't be nearer the real one than the gap without."], "caution": "Some of these results are doubtful; see the notes after them.", "values": {"refractive_index_at_589_nm": null, "onset_of_direct_absorption_at_1_per_μm_eV": null}, "structure": {"cell": {"a": 4.423, "c": 24.685}, "sites": [["Pb", "1a", 0, 0, 0], ["Bi", "2d", "1/3", "2/3", 0.1616], ["Bi", "2d", "1/3", "2/3", 0.4179], ["Te", "1b", 0, 0, 0.5], ["Te", "2c", 0, 0, 0.2299], ["Te", "2d", "1/3", "2/3", 0.651], ["Te", "2d", "1/3", "2/3", 0.9207]], "relaxed_in": "r²SCAN+rVV10", "starting_structure": "a calculated one from the Materials Project"}, "ground_state": {"method": "r²SCAN+rVV10", "program": "dft", "energy_above_hull_meV_per_atom": 1, "magnetic_order": "none"}, "notes_on_the_results": {"notes": ["Since the spectrum couldn't be moved to HSE06's gap, none of the figures in these notes is given as a value.", "The coupling has inverted r²SCAN's bands, as their symmetry shows, so the gap has closed and opened again. A shift would move such a gap the wrong way. So the spectrum isn't moved to HSE06's gap. r²SCAN's least direct gap is 0.06 eV with the coupling and 0.73 without, and its band gap 0.06 and 0.73.", "Averaged over polarisations, absorption reaches 1 per μm (10⁴ cm⁻¹) at 0.10 eV, which is 0.04 eV above the band gap of 0.06 eV, and 10 per μm at 0.79 eV. At 589 nm (2.10 eV) it is 94 per μm.", "Some polarisation reaches 1 per μm at 0.08 eV, and at 0.34 eV all of them do, a spread of 0.25 eV. By axis, it is first reached at 0.08 eV across c and 0.34 eV along c.", "Up to 7 eV, the mean ε₂ has a peak of 48 at 1.6 eV.", "With the ions held, the mean permittivity is 65.92 in the static limit, for a long-wave index of 8.12 and a birefringence of 2.745. At 589 nm the mean refractive index is 3.59 (3.51 across c and 3.76 along c), with a birefringence of 0.253. That photon's energy lies above the direct gap, so the index there is the real part of a complex one, and can change fast with the wavelength. The mean index doesn't rise from 656 nm to 486, where it is 4.56 and 2.93, so it has no Abbe number.", "Sunlight (AM1.5G) offers 69.0 mA/cm² above the band gap of 0.06 eV, of which a film 500 nm thick on a mirror, with no reflection at its front, absorbs 68.9. With only the radiative loss of a perfect absorber with that gap, the film's efficiency would be 0.1%.", "Without the coupling, by the same functional and shift, absorption would reach 1 per μm at 0.95 eV, which is 0.22 eV above its band gap of 0.73 eV; at 589 nm the absorption would be 108 per μm and the index 6.73; the film's efficiency would be 20.8%.", "Local fields would lower the index and the absorption most for light polarised perpendicular to its layers. With the coupling the unshifted direct gap is under 0.15 eV. In this sum one k-point at so narrow a gap stands for its whole cell of the mesh, or is missed, so the absorption near the edge and the permittivity can be out several times over."], "on_the_method": {"known_error": "Our tests don't cover a spectrum that fails its checks."}}, "run_times": {"this_property": ["r²SCAN single point, 2 runs (12 atoms): 12 s (25 k-points) and 23 s (144 k-points) on 4 vCPUs (AMD EPYC).", "r²SCAN single point with band energies (12 atoms, 98 k-points, bands at 38 k-points): 11 s on 16 vCPUs (AMD EPYC).", "r²SCAN single point with band energies (12 atoms, 98 k-points, bands at 3 k-points): 18 s on 4 vCPUs (AMD EPYC).", "HSE06 single point with band energies (12 atoms, 36 k-points, bands at 3 k-points): 36 s on 16 vCPUs (AMD EPYC).", "r²SCAN+SOC single point with band energies (12 atoms, 36 k-points, with a search for the band edges over many further k-points): 33 s on 16 vCPUs (AMD EPYC).", "r²SCAN+SOC ground state and band symmetries (12 atoms, 72 k-points): 2.2 min on 16 vCPUs (AMD EPYC).", "r²SCAN+SOC single point with independent-particle optics (12 atoms, 98 k-points, 2,646-point k-mesh for the optics, 144 empty bands): 66 min on 32 vCPUs (AMD EPYC).", "r²SCAN single point with independent-particle optics (12 atoms, 98 k-points, 2,646-point k-mesh for the optics, 72 empty bands): 4.2 min on 16 vCPUs (AMD EPYC).", "r²SCAN single point with independent-particle optics (12 atoms, 144 k-points, 72 empty bands): 10 min on 4 vCPUs (AMD EPYC).", "Together these used 38 vCPU-hours."]}}